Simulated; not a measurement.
{"formula": "ZrMn4P2", "space_group": "P4_2/mnm", "property": "optical response and colour of a metal", "method": {"name": "r²SCAN", "program": "dft", "known_error": "In our tests on 21 metals, its reflectance near 633 nm missed the measured one by 4 percentage points in the median, but by 19 to 28 in copper, TiN and AuAl₂, and in an earlier test by 38 in VN."}, "notes": ["The spectrum is that of independent particles, without local fields or spin–orbit coupling. The free electrons' damping isn't calculated, but taken as 0.1 eV. The transitions between bands are smeared by 0.1 eV, and their lifetimes, which would smooth peaks and dips, are left out.", "A reflectance is a flat surface's at normal incidence, and the colour is that of its mirror reflection in daylight. They and ε are means over polarisations. The film is free-standing and has that mean ε, and the sunlight is AM1.5G. The sphere is far smaller than the wavelength, and a value for a range is a mean over photon energy.", "These are the figures of the magnetic order that is given, and can change much with that order. The plasma energy and colour can be far off if the moments are false.", "The lowest plasmon is taken as the first energy at which ε₁ rises through zero with an ε₂ under 2, or under 5 if that zero is sharp. The strongest peak of energy loss can lie far higher. Over 8 eV ε₁ often grazes zero, so the plasmon can be many eV wide, and another zero could have counted. Its energy hasn't been tested against measurement.", "The remaining notes are on the crystal's structure and ground state.", "r²SCAN can give a metal moments that are too large, or that the real one lacks, and can choose the wrong order."], "structure": {"cell": {"a": 7.019, "c": 3.748}, "sites": [["Zr", "2a", 0, 0, 0], ["Mn", "8i", 0.1564, 0.5899, 0], ["P", "4f", 0.2898, 0.2898, 0]], "relaxed_in": "r²SCAN", "starting_structure": "a calculated one, made by putting other elements into a structure from the Materials Project or the Crystallography Open Database and relaxing it with the learned potential PET-OMat"}, "values": {"unscreened_plasma_energy_of_free_electrons_eV": 2.09, "least_unscreened_plasma_energy_over_polarisations_eV": 1.95, "polarisation_of_plasmon_and_onset": "across c", "lowest_plasmon_eV": 20.4, "interband_onset_eV": null, "reflectance_percent": {"450 nm": 50, "550 nm": 52, "633 nm": 54, "650 nm": 55}, "permittivity_at_633_nm": {"ε1": 2.6, "ε2": 24}, "interband_ε2": {"0.5 eV": 65, "0.75 eV": 43, "1 eV": 37, "1.25 eV": 29, "1.5 eV": 26, "2 eV": 23, "3 eV": 14, "5 eV": 10}, "colour_CIELAB": {"L*": 77, "a*": 0, "b*": 2, "C*": 2}, "sunlight_absorbed_by_an_opaque_piece_percent": 45, "daylight_through_a_10_nm_film_percent": 21, "width_of_hyperbolic_range_eV": 0.0, "absorption_of_a_small_sphere_in_water_um2_per_um3": {"400 to 700 nm": 13, "700 to 1350 nm": 4.7}, "mean_interband_ε2_from_800_to_2500_nm": 38}, "ground_state": {"method": "r²SCAN", "program": "dft", "energy_above_hull_meV_per_atom": 39, "magnetic_order": "antiferromagnetic"}, "notes_on_the_results": {"notes": ["The free electrons' plasma energy is 2.09 eV (2.2 across c and 1.9 along c). The plasmon is given for light polarised across c, where the crystal conducts best. That polarisation's ε₁ first rises through zero at 0.65 eV, but with an ε₂ of 49 that is too damped to count as a plasmon. The lowest zero that is sharp, or has little loss, is the plasmon at 20.40 eV.", "For light polarised across c, the ε₂ of the transitions between bands is already over 1 at 0.3 eV, the lowest energy that is looked at, so no onset is given. A clear window, in which it stays under 1 just above the plasmon, is looked for only where the plasmon lies under 5 eV.", "At 633 nm, depending on the polarisation, it reflects 57% across c and 49% along c, a contrast of 8 points.", "The absorption of a small sphere of it in water has no strong, clear peak between 0.5 and 5 eV, but rises to 47 μm² per μm³ by 5 eV. The sphere's plasmon needs ε₁ near −3.5 and a small ε₂.", "From 3.51 eV to 4.39 eV, ε₁ is negative for one polarisation and positive for another, and that is the widest of several such stretches. But to count as hyperbolic it has to be larger in size than ε₂ in both, and no such range is 0.05 eV wide. Within that stretch it comes nearest at 4.20 eV, where ε is −0.84 + 10i across c and 2.3 + 14i along c."]}, "run_times": {"this_property": ["r²SCAN single point with independent-particle optics (14 atoms, 512 k-points, 192 bands, k·p interpolation between the k-points, spin-polarised): 2.0 min on 16 vCPUs (AMD EPYC)."]}}